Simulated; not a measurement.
{"film": "amorphous In–Ga–Zn oxide (In:Ga:Zn = 5:1:3)", "defect": "one H in an oxygen vacancy", "series": "Single H atoms in oxygen vacancies in amorphous In–Ga–Zn oxide (In:Ga:Zn = 5:1:3), from site to site", "method": "Plane-wave PAW DFT in our DFT code, at the one k-point (¼, ¼, ¼) and at the film's own fixed lattice. r²SCAN found the structures, with the middle of a smooth cutoff at 330 eV in the searches and then at 540 eV. HSE06, DD-PBE0 and HISS are single points at those structures, at 510 eV. DD-PBE0 has 1/ε∞ = 0.255 of exact exchange, by the film's calculated ε∞, and HISS is a double range-separated hybrid. An even number of electrons was relaxed without spin, and then tested for a lower magnetic state in r²SCAN, but in the hybrids only at saddles with a narrow gap. \"HSE06, relaxed\" is no single point, but has each structure converged again in HSE06. At each charge DFT relaxed starting structures about the site, and for a full shell that stayed there a learned potential proposed more. The lowest form at the site was taken, which needn't be the lowest in the cell. Where hops were searched, it then settled, step by step, into any lower minimum that it reaches with its electrons kept, either over less than 0.2 eV or, if that minimum is no hop away, by a way no higher than its lowest hop. Values are for the settled form unless they say otherwise. Only forms with the H on metal were searched, and a hydroxyl beside trapped electrons may lie lower. Further electrons count as the defect's if a metal within 4.2 Å of the H has a good share of them, so their trap may be a new bond beside it. Some starts at −1 moved metals or an O by 1 to 3 Å to make room for one, and how fast such a form arises is unknown. The learned potential followed up only the first round of those starts, and only where that gave a new or lower form. A formation energy has the Fermi level at the conduction edge, counts O from ½O₂ and H from ½H₂ at rest, and has Kumagai and Oba's correction for a charge's images. A level (q/q′) is the Fermi level at which those charges tie. Levels are counted from the same method's conduction edge in the perfect cell, with its atoms at rest, so a negative one is in the gap and a positive one in the band. That edge is at Γ, from a 2×2×2 mesh. Electrons that spread over more than a quarter of the atoms are the band's, and give no value. Atoms' shares and charges, lengths and harmonic wavenumbers are r²SCAN's. A free energy adds the ideal gas and three modes for each atom that comes or goes, and no other change in the film's vibrations or edges. To see whether the glass itself had relaxed, each full shell's form was undone, with any missing O put back in the best of up to 25 holes. A form one hop away wasn't, and may include such a gain. It's the end of one of the lowest few hops, and others may end lower. In, Ga and Zn count as bonded to O within 2.65, 2.35 and 2.5 Å, and to H within 2.45, 2.2 and 2.25. A bond to O is broken or made if it passes that by 0.15 Å on both sides. Coordinates are in Å from the O, the vacant site, the H or the middle of two H.", "film's_making": "The film is modelled by 6 cubic, periodic and stoichiometric cells of 168 atoms, with no surface and no hydrogen of their own. A learned potential cooled each from a melt, at 10 K/ps from 1,900 to 700 K, at no pressure. 2 more of this film's cells were dropped for beginning to crystallise. r²SCAN relaxed the cells to zero pressure, though a cube keeps a shear stress of about 1 GPa, and aged them: it put a vacancy (neutral, and +2) or a proton at each O, or a hydride beside each metal atom, relaxed, undid that and relaxed again, and kept any form that was over 0.04 eV lower with no O–O or metal–metal bond. A wider search can still find lower ones. A sputtered or ALD film isn't made so, and its structure may differ.", "known_errors": "At 34 sites r²SCAN's search was repeated with twice the effort and another seed. Of their 60 forms, 49 kept their energy within 0.05 eV. Seven came out lower, by up to 0.4 eV (about 30% of r²SCAN's gap), and four higher, by up to 0.75. Forms in five compositions were relaxed again in cells eight times as large, in r²SCAN at the lower cutoff and with no new search. Some bare vacancies then gave their electrons to the band, and fell by 0.4 to 1.5 eV (30% of r²SCAN's gap or more), so the small cell can hold forms that a film wouldn't. They were all three neutral ones whose filled level lay within 0.3 eV of the conduction edge, three of 13 from there to 0.7, and seven of nine at +1 within 0.6, but none of 13 deeper forms. With electrons kept at the defect, 39 levels moved by 0.05 eV (root mean square; 4% of that gap), and 81 formation energies by 0.06, but 20 others, in which more than five atoms move over 0.5 Å, by 0.18 (15%). At the same structures, 16 r²SCAN levels differed in VASP by 0.04 eV, and 40 formation energies by 0.07 (root mean squares; 3 and 5% of the gap). From each method's conduction edge, 29 levels lay on average 0.57 eV higher in r²SCAN than in the RPA with G₀W₀'s edge, and 0.40 higher in HSE06 (19 and 14% of G₀W₀'s gap). DD-PBE0's and HISS's differed from the RPA's by 2 and 5% of it (root mean squares), though their gaps are 17% wider. Those tests were made before starts that rearrange the film were added at −1. With about twice the starts, that form's energy then stayed within 0.05 eV at 11 of 16 sites, fell at two, by up to 0.7 eV (about half of r²SCAN's gap), and rose at three, by up to 0.5. In cells eight times as large, 20 forms with two electrons trapped beside one H were relaxed again too. Five of the nine whose filled level lay over r²SCAN's conduction edge or within 0.3 eV of it gave them to the band, but none of 11 deeper ones. With their electrons kept, their levels moved by 0.05 eV (root mean square; 3% of r²SCAN's gap). ", "lab_check": "We found no measured thermodynamic level or formation energy of this defect in an amorphous film, so those and their trends with composition are unchecked. In crystalline ZnO, r²SCAN makes H on an O site a shallow donor, as is observed. Five of hydrogen's harmonic wavenumbers in crystalline ZnO and In₂O₃ were 5.3% from measured ones in r²SCAN (root mean square, with the stretches' anharmonicity taken out), which just misses our bar of 5%. This defect's two were 8% low and 5% high. HSE06's gap of amorphous InGaZnO₄ is 21% under measured ones, and DD-PBE0's and HISS's are 8 to 9% over.", "cell": {"atoms": "In40 Ga8 Zn24 O96", "side_Å": 12.96, "film's_density_g/cm³": 6.31}, "site": "cell 3, site 164 (In3Ga), an O that was chosen at random, apart from its cell's others", "that_O_in_the_perfect_film": {"its_metals_(and_how_many_O_each_has)": "Ga at 1.88 Å (5 O), In at 2.16 Å (6 O), In at 2.18 Å (5 O), In at 2.23 Å (6 O)", "Bader_charge_e": -1.32, "electron's_potential_energy_over_the_mean_at_O_eV": 0.14, "atoms_within_3.5_Å_xyz": "O 0.00 0.00 0.00; Ga 0.92 0.66 -1.50; In 0.55 -1.52 1.43; In -1.19 1.14 1.42; In -1.66 -1.07 -1.03; O -0.57 0.07 -2.58; O -1.46 -0.88 2.13; O -2.68 0.58 -0.03; O 2.03 0.03 1.89; O -0.67 -2.72 0.02; O 2.45 1.47 -0.64; O 0.12 2.73 1.07; O 2.17 -0.84 -1.83; O 0.33 2.48 -2.10; O 2.22 -2.37 0.52; In 3.31 -0.43 0.11"}, "cell's_gap_eV": {"r²SCAN": 0.97, "HSE06": 2.04, "DD-PBE0": 2.78, "HISS": 2.94, "HSE06, relaxed": 2.08}, "calculated_static_permittivity_in_the_correction": 14.3, "charges": [{"charge": "+1", "starting_structures": "28", "hydrogen_is": "H on metal", "hydrogen": [{"nearest_O_Å": 2.56, "its_metals": "Ga at 1.74 Å (4 O), In at 2.25 Å (5 O), In at 2.36 Å (5 O)", "Bader_charge_e": -0.54}], "from_the_chosen_site_Å": 0.14, "film's_change": {"furthest_move": "Zn by 0.27 Å"}, "atoms_within_3.5_Å_xyz": "H 0.00 0.00 0.00; Ga 0.78 0.59 -1.44; In 0.45 -1.61 1.50; In -1.36 1.12 1.57; In -1.88 -1.17 -1.06; O -0.73 -0.02 -2.45; O 1.83 -0.03 1.92; O 2.24 1.37 -0.52; O -1.51 -0.93 2.10; O -2.70 0.51 -0.01; O -0.77 -2.67 0.00; O -0.04 2.62 1.06; O 2.01 -0.89 -1.81; O 0.21 2.39 -2.09; In 3.20 -0.46 0.11; O 2.10 -2.41 0.53", "H's_wavenumbers_cm⁻¹": [1322, 902, 765], "formation_energy_eV": {"r²SCAN": 2.94, "HSE06": 2.92, "DD-PBE0": 3.25, "HISS": 3.58, "HSE06, relaxed": 2.97}, "of_which_the_images'_correction_in_r²SCAN_eV": 0.08, "to_add_for_a_free_energy_eV": {"for its O, against 0.2 bar of O₂": {"100 °C": -0.4}, "for its H, against 0.05 bar of H₂": {"100 °C": 0.3}, "note": "Those two gases can't be in equilibrium together. In H₂, water sets a far lower potential for O, which wasn't calculated."}}, {"charge": "0", "starting_structures": "7, of which 4 gave electrons to the conduction band", "hydrogen_is": "H on metal", "hydrogen": [{"nearest_O_Å": 2.561, "its_metals": "Ga at 1.79 Å (4 O), In at 2.02 Å (4 O), In at 2.44 Å (5 O)", "Bader_charge_e": -0.53}], "trapped_electrons": {"of_the_highest_filled_level": "In with 4 O has 22% (and gains 0.40 e), Zn with 4 O has 7% (and gains 0.08 e), In with 4 O has 6% (and gains 0.22 e)", "closest_of_those_metals": "Zn–In at 2.92 Å, against 3.04 in the perfect film"}, "from_the_chosen_site_Å": 0.41, "film's_change": {"furthest_move": "O by 1.85 Å", "move_over_0.5_Å": "3 O, 1 In and 1 Zn", "bonds_broken": "1 In–O and 1 Zn–O", "bonds_made": "3 In–O"}, "trapped_electrons'_Kohn–Sham_level_eV": {"r²SCAN": 0.1, "HSE06": -0.33, "DD-PBE0": -1.0, "HISS": -0.83, "HSE06, relaxed": -0.51}, "formation_energy_eV": {"r²SCAN": 4.67, "HSE06": 4.68, "DD-PBE0": 4.71, "HISS": 5.28, "HSE06, relaxed": 4.68}}, {"charge": "−1", "starting_structures": "104, of which 86 gave electrons to the conduction band", "hydrogen_is": "H on metal", "hydrogen": [{"nearest_O_Å": 2.493, "its_metals": "Ga at 1.72 Å (4 O), In at 2.22 Å (5 O), In at 2.35 Å (4 O)", "Bader_charge_e": -0.55}], "trapped_electrons": {"of_the_highest_filled_level": "In with 4 O has 21% (and gains 0.66 e), In with 4 O has 13% (and gains 0.45 e)", "closest_of_those_metals": "In–In at 2.89 Å, against 3.84 in the perfect film"}, "from_the_chosen_site_Å": 0.14, "film's_change": {"furthest_move": "O by 1.96 Å", "move_over_0.5_Å": "3 O, 1 In and 1 Zn", "bonds_broken": "1 In–O, 1 Ga–O and 1 Zn–O", "bonds_made": "3 In–O and 1 Zn–O"}, "atoms_within_3.5_Å_xyz": "H 0.00 0.00 0.00; Ga 0.80 0.65 -1.38; In 0.41 -1.47 1.62; In -1.38 1.37 1.31; In -1.91 -1.17 -1.02; O -0.74 0.03 -2.38; O 2.15 1.46 -0.32; O -0.74 -2.57 0.09; O -1.54 -0.78 2.11; O 1.87 0.03 2.08; O 2.04 -0.82 -1.75; O -2.79 0.48 -0.04; In 1.35 2.32 1.42; O 2.05 -2.28 0.61; O 0.26 2.46 -2.05; In 3.20 -0.35 0.24", "H's_wavenumbers_cm⁻¹": [1386, 916, 714], "trapped_electrons'_Kohn–Sham_level_eV": {"r²SCAN": -0.08, "HSE06": -0.62, "DD-PBE0": -1.31, "HISS": -1.13, "HSE06, relaxed": -0.76}, "formation_energy_eV": {"r²SCAN": 4.96, "HSE06": 4.7, "DD-PBE0": 4.4, "HISS": 4.89, "HSE06, relaxed": 4.65}, "of_which_the_images'_correction_in_r²SCAN_eV": 0.08, "to_add_for_a_free_energy_eV": {"for its O, against 0.2 bar of O₂": {"100 °C": -0.4}, "for its H, against 0.05 bar of H₂": {"100 °C": 0.3}, "note": "Those two gases can't be in equilibrium together. In H₂, water sets a far lower potential for O, which wasn't calculated."}}], "level_(+1/−1)_from_the_conduction_edge_eV": {"r²SCAN": 1.01, "HSE06": 0.89, "DD-PBE0": 0.58, "HISS": 0.65, "HSE06, relaxed": 0.84}, "stable_charge_at_the_conduction_edge,_before_any_hop": {"r²SCAN": "+1", "HSE06": "+1", "DD-PBE0": "+1", "HISS": "+1", "HSE06, relaxed": "+1"}, "those_methods_agree_on_it": true, "formation_energy_of_this_site's_vacancy_with_no_H,_before_any_settling_elsewhere,_by_charge_eV": {"+2": {"r²SCAN": 2.3, "HSE06": 2.48, "DD-PBE0": 3.14, "HISS": 3.6, "HSE06, relaxed": 2.56}, "0": {"r²SCAN": 3.6, "HSE06": 3.36, "DD-PBE0": 3.39, "HISS": 3.84, "HSE06, relaxed": 3.36}}, "energy_of_filling_it_from_H₂,_for_each_H,_with_electrons_at_the_conduction_edge_eV": {"from charge 0 to +1": {"r²SCAN": -0.66, "HSE06": -0.44, "DD-PBE0": -0.14, "HISS": -0.26, "HSE06, relaxed": -0.39}, "from charge +2 to +1": {"r²SCAN": 0.64, "HSE06": 0.44, "DD-PBE0": 0.11, "HISS": -0.01, "HSE06, relaxed": 0.41}}, "notes": ["At charge 0, in r²SCAN, HSE06 and relaxed HSE06, the highest filled level lies over the conduction edge or within 0.6 eV of it, so in a larger cell the band may take its electrons.", "At charge −1, in r²SCAN, the highest filled level lies over the conduction edge or within 0.3 eV of it, so in a larger cell the band may take its electrons.", "At charge −1, the film doesn't go back once the defect is undone, but in r²SCAN stays 0.62 eV over where it began."], "note_on_the_runs": "A run of rough relaxations has up to four, with the time of all and the steps of the longest.", "run_times": ["rough r²SCAN relaxations of a search, in our DFT code, 14 runs (168 atoms): 63 to 464 s each on 8 vCPUs (AMD EPYC).", "relaxations with a learned potential, and not DFT (168 atoms): 9 s on one shared H100.", "rough r²SCAN relaxations of a search, in our DFT code, 45 runs (168 atoms): 101 to 2,305 s each on 4 vCPUs (AMD EPYC, AMD EPYC 9755, Intel Xeon).", "r²SCAN relaxation and single point, in our DFT code, 5 runs (168 atoms): 243 to 632 s each on 8 vCPUs (AMD EPYC, AMD EPYC 9755, Intel Xeon).", "single points in HSE06, DD-PBE0, HISS, with the search for lower states, in our DFT code, 2 runs (168 atoms): 38 to 52 s each on one H200.", "HSE06 relaxation and single point, in our DFT code, 2 runs (168 atoms): 20 to 21 s each on one H200.", "r²SCAN force constants by finite differences, in our DFT code, 3 runs (168 atoms): 158 to 315 s each on 8 vCPUs (AMD EPYC, AMD EPYC 9755).", "single points in HSE06, DD-PBE0, HISS, with the search for lower states, in our DFT code, 2 runs (168 atoms): 42 to 90 s each on one H100.", "HSE06 relaxation and single point, in our DFT code, 2 runs (168 atoms): 23 to 45 s each on one H100.", "the molecule O₂ in each method, in our DFT code (2 atoms): 43 s on one H200.", "the molecule H₂ in each method, in our DFT code (2 atoms): 44 s on one H200.", "single points in r²SCAN, HSE06, DD-PBE0, HISS, with the search for lower states, in our DFT code (168 atoms): 120 s on one H200.", "single points in HSE06, with the search for lower states, in our DFT code (168 atoms): 35 s on one H200."]}